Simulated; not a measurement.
{"formula": "RbZn4P3", "space_group": "P4/mmm", "property": "Seebeck coefficient against doping and temperature", "of": {"carriers": "electrons"}, "method": {"name": "Boltzmann equation at a constant relaxation time, on r²SCAN's bands with spin–orbit coupling", "program": "The DFT code and BoltzTraP2 26.3.1", "known_error": "In our tests on 18 doped crystals with gaps under 1 eV in r²SCAN, it missed 76 measured coefficients by 24 μV/K in the median, and nine in ten by under 100. Our checks add no k-points between the lines that a note describes, so a value can occasionally be off by several times what they show, above all where many bands cross near an edge, as in a supercell."}, "notes": ["The undoped values hang on the gap, and the coefficient above all on the assumption that electrons and holes have the same relaxation time. At 300 K they hold only for a perfect crystal, since a real one's defects can outnumber so few carriers.", "Each mass is that of one parabolic band with as many electrons and the same conductivity or Seebeck coefficient. Those are of the electrons alone, and count the undoped crystal's own among them.", "While one sign of carrier conducts, the coefficient depends on how the relaxation time changes with energy, and not on its length. The second set of values has scattering in proportion to the density of states, which in doped crystals missed measurements by more, nearly always falling short, and sometimes had the wrong sign.", "The highest power factor is sought among the dopings of 10¹⁷ to 10²¹ per cm³ that give the coefficient the carriers' own sign, and leave the Fermi level within 0.5 eV of the gap.", "Doping only moves the Fermi level in the static crystal's bands, which is crude at 10²¹ per cm³. Phonon drag and polarons are left out, and whether the crystal can be so doped or so heated isn't calculated."], "caution": "Some of these results are doubtful; see the notes after them.", "structure": {"cell": {"a": 4.033, "c": 10.14}, "sites": [["Rb", "1a", 0, 0, 0], ["Zn", "4i", 0, 0.5, 0.3444], ["P", "1b", 0, 0, 0.5], ["P", "2h", 0.5, 0.5, 0.2175]], "relaxed_in": "r²SCAN", "starting_structure": "a measured one from the Crystallography Open Database"}, "values": {"net_doping_per_cm3": [1e+18, 1e+19, 1e+20, 1e+21], "seebeck_coefficient_microvolt_per_K": {"300 K": [-414, -218, -49, null], "600 K": [-321, -276, -92, null], "900 K": [-144, -221, -123, null]}, "seebeck_coefficient_with_scattering_by_density_of_states_microvolt_per_K": {"300 K": [-400, -208, -43, null], "600 K": [-416, -268, -80, null], "900 K": [-304, -269, -107, null]}, "seebeck_coefficient_by_axis_microvolt_per_K": {"a": {"300 K": [-415, -218, -49, null], "600 K": [-324, -276, -92, null], "900 K": [-151, -224, -123, null]}, "c": {"300 K": [-340, -145, -26, null], "600 K": [492, -147, -71, null], "900 K": [557, 484, -122, null]}}, "conductivity_over_relaxation_time_1e18_per_ohm_m_s": {"300 K": [0.11, 1.1, 10, null], "600 K": [0.18, 1.1, 9.7, null], "900 K": [0.95, 1.4, 9.3, null]}, "conductivity_over_relaxation_time_by_axis_1e18_per_ohm_m_s": {"a": {"300 K": [0.17, 1.6, 15, null], "600 K": [0.27, 1.6, 15, null], "900 K": [1.4, 2.2, 14, null]}, "c": {"300 K": [0.00075, 0.006, 0.019, null], "600 K": [0.0023, 0.0039, 0.019, null], "900 K": [0.029, 0.018, 0.022, null]}}, "undoped_seebeck_coefficient_microvolt_per_K": {"300 K": -390, "600 K": -199, "900 K": -127}, "undoped_seebeck_coefficient_with_scattering_by_density_of_states_microvolt_per_K": {"300 K": -800, "600 K": -438, "900 K": -307}, "undoped_seebeck_coefficient_by_axis_microvolt_per_K": {"a": {"300 K": -397, "600 K": -206, "900 K": -135}, "c": {"300 K": 593, "600 K": 630, "900 K": 559}}, "undoped_conductivity_over_relaxation_time_1e18_per_ohm_m_s": {"300 K": 0.00053, "600 K": 0.13, "900 K": 0.92}, "undoped_conductivity_over_relaxation_time_by_axis_1e18_per_ohm_m_s": {"a": {"300 K": 0.0008, "600 K": 0.19, "900 K": 1.4}, "c": {"300 K": 1.1e-05, "600 K": 0.0032, "900 K": 0.031}}, "undoped_carriers_of_each_sign_per_cm3": {"300 K": 3600000000000000.0, "600 K": 9.2e+17, "900 K": 7e+18}, "fermi_level_above_the_conduction_band_bottom_eV": {"300 K": [-0.06, 0.0, 0.15, null], "600 K": [-0.15, -0.05, 0.14, null], "900 K": [-0.14, -0.09, 0.13, null]}, "conductivity_mass_in_electron_masses": {"300 K": [0.25, 0.26, 0.28, null], "600 K": [0.27, 0.27, 0.29, null], "900 K": [0.28, 0.28, 0.3, null]}, "seebeck_mass_in_electron_masses": {"300 K": [0.54, 0.52, 0.36, null], "600 K": [0.44, 0.43, 0.35, null], "900 K": [0.39, 0.38, 0.34, null]}, "highest_power_factor_over_relaxation_time_1e10_W_per_m_K2_s": {"300 K": 5.6, "600 K": 11, "900 K": 15}, "doping_at_that_power_factor_per_cm3": {"300 K": 2e+19, "600 K": 4e+19, "900 K": 6e+19}, "seebeck_coefficient_at_that_power_factor_microvolt_per_K": {"300 K": -167, "600 K": -169, "900 K": -160}, "gap_of_these_bands_eV": 0.46}, "ground_state": {"method": "r²SCAN", "program": "dft", "energy_above_hull_meV_per_atom": 0, "magnetic_order": "none"}, "notes_on_the_results": {"notes": ["The undoped crystal's own electrons and holes change the coefficient by 10 μV/K or more up to 10¹⁸ per cm³ at 600 K and up to 10¹⁹ at 900 K, and the second set's often at heavier doping and lower temperature too. Those values hang on the gap, and on giving electrons and holes the same relaxation time. r²SCAN usually makes a gap too narrow. HSE06 gives these bands a gap of 0.96 eV.", "The bands have a gap of 0.46 eV, against a gap of 0.48 eV without spin–orbit coupling.", "Within 0.3 eV of their bottom, the conduction bands have minima at Γ (one valley).", "The sums count the calculated bands' states within 1.2 eV of the band edges, with BoltzTraP2's limit on the Fermi function's argument (fd._FD_XMAX) set to 60. For the second set, our script finds the mean squared velocity at each energy in bins of 0.005 meV, on up to eight randomly shifted k-meshes.", "BoltzTraP2 interpolated the bands from 786 k-points that symmetry leaves distinct, and misses further points near the edges by about 1 meV. The crystal's lattice planes lie up to 10.1 Å apart, so each k-point near a band edge was put on a line of 16 across the zone, at right angles to those planes. As a check, the sums were repeated with lines of half as many, and with a Fourier series that is smoother from one line to the next, each time with other random shifts. That changes the given tables of Seebeck coefficients and conductivities by 4% or less, with a coefficient's size taken as at least 86 μV/K and at most 500.", "A null Seebeck coefficient at one doping is where the Fermi level would lie over 0.5 eV beyond the gap, which wasn't calculated.", "The values without an axis are for grains of all orientations side by side. It can conduct under 5% as well along c as it does at best, so the coefficient there is of little use, and a few carriers of the other sign can set it.", "The remaining notes are on the crystal's structure and ground state.", "Learned potentials relaxed some other structures of this formula and put them higher, and DFT didn't calculate them, so one may still be lower.", "In r²SCAN, a gap as narrow as this crystal's is often half the real one, or less."]}, "run_times": {"this_property": ["r²SCAN+SOC single point with band energies, 4 runs (8 atoms, 100 k-points): from 7 s (bands at 40 k-points) to 16 s (bands at 117 k-points) on 16 vCPUs (AMD EPYC), summing to 44 s.", "r²SCAN+SOC single point with band energies, 3 runs (8 atoms, 100 k-points): from 2.0 min to 2.5 min (both of those: bands at 182 k-points) on 4 vCPUs (Intel Xeon), summing to 6.5 min.", "BoltzTraP2, band interpolation and Boltzmann transport, 3 runs (8 atoms, 5 bands): from 18 s to 32 s (both of those: 786 irreducible k-points) on 4 vCPUs (AMD EPYC), summing to 73 s.", "BoltzTraP2, band interpolation and search for valleys (8 atoms, 5 bands, 247 irreducible k-points): 8 s on 4 vCPUs (Intel Xeon).", "Together these used 43 vCPU-minutes."]}}